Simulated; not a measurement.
{"formula": "CoSI", "space_group": "C2/m", "property": "relaxed structure and formation energy", "method": {"name": "r²SCAN+rVV10", "program": "dft", "known_error": "On layered crystals in our tests, it missed measured formation enthalpies by 0.08 eV per atom and volumes by 1.9% on average. Its competing phases and elements may have used any of our builds. Put on one zero, their energies agreed within 0.13 meV per atom in nine of ten, but about one magnetic run in fifty ended in another state."}, "notes": ["The values with spin–orbit coupling rest on a further run, with no atom moved. All the others leave it out.", "The hull is built from a list of measured and predicted phases of these elements, in the same method. Most of those were relaxed by a learned potential and then loosely by DFT, which in a few left the potential's cell as it was.", "In our tests the cohesive energies of 22 transition metals missed by 0.4 eV per atom on average, and a compound carries its elements' errors in proportion."], "caution": "Some of these results are doubtful; see the notes after them.", "structure": {"cell": {"a": 14.681, "b": 3.495, "c": 6.153, "beta": 124.1}, "sites": [["Co", "4i", 0.251, 0, 0.2759], ["S", "4i", 0.1592, 0, 0.4582], ["I", "4i", 0.3774, 0, 0.0892]], "relaxed_in": "r²SCAN+rVV10", "before_relaxation": {"source": "a guess, made by putting other elements into a structure that a learned potential had relaxed, and scaling its cell", "space_group": "C2/m", "cell": {"a": 14.017, "b": 3.579, "c": 6.372, "beta": 115.22}, "sites": [["Co", "4i", 0.2502, 0, 0.2427], ["S", "4i", 0.1467, 0, 0.4799], ["I", "4i", 0.3513, 0, 0.0203]]}}, "values": {"formation_energy_eV_per_atom": -0.278, "energy_above_hull_meV_per_atom": 113, "cohesive_energy_eV_per_atom": 3.45, "band_gap_eV": 0.55, "gap_is_direct": false, "least_direct_gap_eV": 0.68, "density_g_per_cm3": 5.54, "volume_Å3_per_atom": 21.78, "magnetic_order": "none", "formation_energy_with_spin_orbit_eV_per_atom": -0.272, "band_gap_with_spin_orbit_eV": 0.45, "least_direct_gap_with_spin_orbit_eV": 0.64, "dimensions_of_bonding": 2, "is_polar": false, "nearest_neighbours_Å": {"Co–S": 2.18, "Co–I": 2.63}, "neighbours": {"Co": "3 S (1 at 2.18 and 2 at 2.25 Å) and 3 I (2 at 2.63 and 1 at 2.68 Å) [CoS₃I₃ octahedron, angles 83 to 102°]", "S": "3 Co (1 at 2.18 and 2 at 2.25 Å)", "I": "3 Co (2 at 2.63 and 1 at 2.68 Å)"}, "shortest_distances_of_other_pairs_Å": {"Co–Co": 3.28}, "lowest_mixture_of_other_formulas": [{"formula": "Co3S4", "space_group": "Fd-3m", "share_of_atoms": 0.583, "formation_energy_eV_per_atom": -0.559, "structure_is_from": "the Materials Project"}, {"formula": "CoI2", "space_group": "I-42d", "share_of_atoms": 0.25, "formation_energy_eV_per_atom": -0.259, "structure_is_from": "our own calculations"}, {"formula": "I2", "share_of_atoms": 0.167}], "energy_above_that_mixture_meV_per_atom": 113}, "notes_on_the_results": {"notes": ["DFT reaches this structure both by itself and after a learned potential has taken the relaxation's first steps. No distortion of lower symmetry was looked for, except any that an order of spins or orbitals brings, so the crystal may be unstable against one.", "With a gap as narrow as this crystal's, r²SCAN+rVV10 can put the wrong valley lowest, as it does in Ge.", "Through its 3 S and 3 I, Co shares edges with 6 Co.", "The strongest bonds, judged by their lengths, form layers, and the shortest contact between those is S–I at 3.85 Å.", "The formation energy is relative to ferromagnetic fcc Co (lower in r²SCAN+rVV10 than its usual form), orthorhombic S₈ and solid I₂.", "The CoI₂ in the mixture lies 16 meV per atom below a measured form, which is in space group P-3m1 (COD 9009100).", "Another structure of this formula, one from the Materials Project in space group R3m, lies 127 meV per atom above the crystal.", "No lower state came from starting with parallel or opposed spins.", "The band gap is indirect, from a point near k = (0.25, 0.08, −0.13) to the zone-boundary point k = (1, 0, −0.5). The least direct gap lies at a point near k = (0.97, 0.08, −0.5). Here k is in the reciprocal axes of the conventional cell.", "At its size, the gap in r²SCAN+rVV10 is typically 20 to 40% too narrow, by our tests, and can be under half the real one."]}, "run_times": {"relaxation_and_ground_state": ["The learned potential PET-OMat, first guess at the structure, which DFT may not use (6 atoms): 18 s on 4 vCPUs (AMD EPYC).", "r²SCAN+rVV10 single point, 7 runs (6 atoms): from 6 s (96 k-points, light settings) to 19 s (288 k-points) on 4 vCPUs (Intel Xeon), summing to 1.8 min.", "r²SCAN+rVV10 single point, 7 runs (spin-polarised, light settings): from 9 s (6 atoms, 240 k-points) to 32 s (12 atoms, 120 k-points) on 16 vCPUs (Intel Xeon), summing to 1.8 min.", "r²SCAN+rVV10 relaxation, 2 runs (6 atoms): 11 s (135 k-points, 9 steps) and 14 s (288 k-points, 5 steps) on 16 vCPUs (Intel Xeon).", "r²SCAN+rVV10 relaxation, 2 runs (6 atoms): 12 s (80 k-points, 2 steps) and 20 s (64 k-points, 10 steps) on 4 vCPUs (Intel Xeon).", "r²SCAN+rVV10 single point with band energies (6 atoms, 160 k-points, bands at 283 k-points): 11 s on 16 vCPUs (Intel Xeon).", "r²SCAN+rVV10 single point with band energies, 2 runs (6 atoms, 160 k-points): 16 s (bands at 60 k-points) and 34 s (bands at 82 k-points) on 4 vCPUs (Intel Xeon).", "r²SCAN+rVV10+SOC single point with band energies (6 atoms, 96 k-points, bands at 14 k-points): 15 s on 16 vCPUs (Intel Xeon).", "Together these used 56 vCPU-minutes."]}}